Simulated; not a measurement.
{"formula": "KCeMgBr6", "space_group": "P-31c", "property": "relaxed structure and formation energy", "method": {"name": "r²SCAN+U (U = 1 eV on Ce)", "program": "dft", "known_error": "On oxides and halides of Ce and uranium in our tests, it missed measured formation enthalpies by 0.04 eV per atom on average."}, "notes": ["A learned potential took the relaxation's first steps, and DFT finished it. No distortion of lower symmetry was looked for, except any that an order of spins or orbitals brings, so the crystal may be unstable against one.", "The hull is built from a list of measured and predicted phases of these elements, in the same method. Most of those were relaxed by a learned potential and then loosely by DFT, which in a few left the potential's cell as it was.", "The energies of the metals with a U, and of O₂, F₂ and Cl₂, each have a shift that is fitted to measured formation enthalpies.", "Our list of phases has no other structure of this formula, so none was compared.", "The electrons with a U may settle in several states, and this is the lowest that a search found in this cell. The moment on Ce is the spin alone, without the orbital moment, which opposes the spin and is usually larger.", "In our tests on UO₂, CeO₂ and CeF₃, the gap in r²SCAN+U was about 1 to 3 eV too narrow (against the measured gaps in Chen and Kaltsoyannis, J. Phys. Chem. C 126, 11426, 2022; Lukens et al., Chemical Science, 2023; and Itoh et al., Journal of Luminescence, 2009).", "r²SCAN+U can choose the wrong magnetic order, or give one to a crystal that really has none."], "caution": "Some of these results are doubtful; see the notes after them.", "structure": {"cell": {"a": 7.28, "c": 14.119}, "sites": [["K", "2b", 0, 0, 0], ["Ce", "2c", "1/3", "2/3", 0.25], ["Mg", "2d", "2/3", "1/3", 0.25], ["Br", "12i", 0.0241, 0.3778, 0.6376]], "relaxed_in": "r²SCAN+U (U = 1 eV on Ce)", "before_relaxation": {"source": "a calculated one from the Alexandria database", "space_group": "P-31c", "cell": {"a": 7.32, "c": 14.464}, "sites": [["K", "2b", 0, 0, 0], ["Ce", "2c", "1/3", "2/3", 0.25], ["Mg", "2d", "2/3", "1/3", 0.25], ["Br", "12i", 0.0225, 0.3784, 0.6397]]}}, "values": {"formation_energy_eV_per_atom": -2.0, "energy_above_hull_meV_per_atom": 31, "band_gap_eV": 2.14, "gap_is_direct": true, "least_direct_gap_eV": 2.14, "density_g_per_cm3": 3.5, "volume_Å3_per_atom": 36.01, "magnetic_order": "ferromagnetic", "kind_of_order_is_decided_in_this_method": false, "net_moment_μB_per_formula_unit": 1.0, "dimensions_of_bonding": 3, "is_polar": false, "nearest_neighbours_Å": {"Mg–Br": 2.7, "Ce–Br": 2.92, "K–Br": 3.3}, "neighbours": {"K": "6 Br at 3.30 Å [KBr₆ octahedron]", "Ce": "6 Br at 2.92 Å [CeBr₆ octahedron, angles 79 to 95°]", "Mg": "6 Br at 2.70 Å [MgBr₆ octahedron, angles 87 to 95°]", "Br": "1 Mg at 2.70 Å, 1 Ce at 2.92 Å and 1 K at 3.30 Å"}, "lowest_mixture_of_other_formulas": [{"formula": "K2CeBr5", "space_group": "Pnma", "share_of_atoms": 0.444, "formation_energy_eV_per_atom": -2.16, "structure_is_from": "the Materials Project"}, {"formula": "MgBr2", "space_group": "P-3m1", "share_of_atoms": 0.333, "formation_energy_eV_per_atom": -1.716, "structure_is_from": "the Materials Project"}, {"formula": "CeBr3", "space_group": "P6_3/m", "share_of_atoms": 0.222, "formation_energy_eV_per_atom": -2.246, "structure_is_from": "the Materials Project"}], "energy_above_that_mixture_meV_per_atom": 31}, "notes_on_the_results": {"notes": ["Through its 6 Br, Ce shares edges with 3 Mg. Through its 6 Br, Mg shares edges with 3 Ce. That count leaves out K.", "The formation energy is relative to bcc K, Ce's fitted energy, hcp Mg and solid Br₂.", "The magnetic order is undecided, since the lowest states are too close to rank with confidence. The spins lie 7.3 Å or more apart and hardly couple, so they would be paramagnetic at all but the lowest temperatures.", "Occupations of the f shells' natural orbitals, out of 1 for each spin, with U = 1 eV on Ce: Ce, majority 1.00, 0.04, 0.03 × 2, 0.01 × 3 and minority 0.03, 0.02 × 2, 0.01 × 3, 0.00.", "The band gap is direct, at M. Both edges of the gap belong to the majority spin."]}, "run_times": {"relaxation_and_ground_state": ["The learned potential PET-MAD, first guess at the structure, which DFT may not use (18 atoms): 13 s on 4 vCPUs (AMD EPYC).", "r²SCAN+U single point, 9 runs (18 atoms): from 46 s (12 k-points, spin-polarised, light settings) to 90 s (18 k-points, spin-polarised) on 4 vCPUs (Intel Xeon), summing to 9.1 min.", "r²SCAN+U single point, 4 runs (36 atoms, spin-polarised, light settings): from 14 s (6 k-points) to 54 s (16 k-points) on 16 vCPUs, summing to 2.2 min.", "r²SCAN+U search for the lowest filling of the orbitals, 2 runs (18 atoms, spin-polarised, light settings): 35 s (4 k-points) and 3.7 min (2×2×2 k-mesh) on 4 vCPUs (Intel Xeon).", "r²SCAN+U relaxation, 3 runs (18 atoms, spin-polarised): from 1.7 min to 2.6 min (both of those: 75 k-points, 2 steps) on 16 vCPUs (Intel Xeon), summing to 6.5 min.", "r²SCAN+U single point with band energies, 2 runs (18 atoms, 75 k-points, spin-polarised): 67 s (bands at 12 k-points) and 69 s (bands at 30 k-points) on 16 vCPUs (Intel Xeon).", "Together these used 3.8 vCPU-hours."]}}